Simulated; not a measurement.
{"formula": "LaAg3Cl6", "space_group": "R-3", "property": "Bader charges", "method": {"name": "r²SCAN+rVV10, with Bader's analysis of the density", "program": "our DFT code", "known_error": "In our tests on over 100 crystals, our DFT code's and VASP's mean charges of an element differed by 0.01 e in the median, and by about 0.3 e at most, in perchlorates, where our DFT code's match a calculation with all the electrons."}, "notes": ["A Bader charge is not an oxidation state: in a salt it's usually smaller, and in an alloy it also counts how the atoms share the space.", "Our own script averages the atoms' charges, and gives any maximum of the density on a bond between two like atoms of a non-metal or metalloid to those atoms.", "The remaining notes are on the crystal's structure and ground state.", "r²SCAN+rVV10 puts Cu's and Ag's filled d levels too high, so such a compound's gap is typically 1 to 2 eV too narrow, and can close."], "values": {"mean_charges_e": {"Ag": 0.63, "La": 2.1, "Cl": -0.66}, "mean_basin_volumes_Å3": {"Ag": 19.2, "La": 20.9, "Cl": 29.8}}, "structure": {"cell": {"a": 6.768, "c": 19.72}, "sites": [["Ag", "3a", 0, 0, 0], ["Ag", "6c", 0, 0, 0.3182], ["La", "3b", 0, 0, 0.5], ["Cl", "18f", 0.0039, 0.3478, 0.2543]], "relaxed_in": "r²SCAN+rVV10", "starting_structure": "a calculated one from the Alexandria database"}, "ground_state": {"method": "r²SCAN+rVV10", "program": "our DFT code", "energy_above_hull_meV_per_atom": 80, "magnetic_order": "none"}, "notes_on_the_results": {"notes": ["The remaining notes are on the crystal's structure and ground state.", "The crystal's relaxation began in space group P-1 with 10 atoms in the primitive cell, and ended within 0.03 Å of the higher symmetry of space group R-3."]}, "run_times": {"this_property": ["Our DFT code, r²SCAN+rVV10 single point with Bader charges (10 atoms, 168 k-points): 24 s on 16 vCPUs (Intel Xeon)."]}}